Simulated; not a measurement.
{"formula": "Au2CuGa", "space_group": "P4/mmm", "property": "Bader charges", "method": {"name": "r²SCAN, with Bader's analysis of the density", "program": "our DFT code", "known_error": "In our tests on over 100 crystals, our DFT code's and VASP's mean charges of an element differed by 0.01 e in the median, and by about 0.3 e at most, in perchlorates, where our DFT code's match a calculation with all the electrons."}, "notes": ["A Bader charge is not an oxidation state: in a salt it's usually smaller, and in an alloy it also counts how the atoms share the space.", "Our own script averages the atoms' charges, and gives any maximum of the density on a bond between two like atoms of a non-metal or metalloid to those atoms.", "Electrons between the atoms, as in an electride, count as an atom's unless the density has a maximum there.", "The values leave out spin–orbit coupling."], "structure": {"cell": {"a": 4.251, "c": 3.421}, "sites": [["Au", "2e", 0, 0.5, 0.5], ["Cu", "1a", 0, 0, 0], ["Ga", "1c", 0.5, 0.5, 0]], "relaxed_in": "r²SCAN", "starting_structure": "a calculated one from the Alexandria database"}, "values": {"mean_charges_e": {"Au": -0.53, "Cu": 0.37, "Ga": 0.7}, "mean_basin_volumes_Å3": {"Au": 19.2, "Cu": 11.3, "Ga": 12.2}}, "ground_state": {"method": "r²SCAN", "program": "our DFT code", "energy_above_hull_meV_per_atom": 57, "magnetic_order": "none"}, "run_times": {"this_property": ["Our DFT code, r²SCAN single point with Bader charges (4 atoms, 3,146 k-points): 15 s on 4 vCPUs (AMD EPYC)."]}}